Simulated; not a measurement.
{"formula": "CaNiBi2", "space_group": "P4/nmm", "property": "electric field gradients and quadrupole couplings", "method": {"name": "r²SCAN+rVV10", "program": "our DFT code", "known_error": "In our tests on 74 crystals, 83 quadrupole couplings of various elements lay typically 10% from the measured ones, and within 25% four times in five, though small ones can be far off."}, "notes": ["The gradients are for atoms at rest. Vzz is the tensor's principal value of largest size. A coupling is the size of eQVzz/h, for the isotope's tabulated quadrupole moment Q (Stone, IAEA, INDC(NDS)-0833, 2021, and for Bi arXiv:2503.19488). A site's number counts its element's sites in the structure's order. The gradients are calculated with harder PAW data than usual, which can change the gradients at elements other than Bi by about a tenth.", "Spin–orbit coupling is left out, which can move the gradients at and beside Bi. In our tests it moved some heavy elements' by next to nothing, and Bi's in Bi₂Se₃ by over half.", "The gradient at Ni is less sure than the known error says. In our repeats of gradients over 0.3 × 10²¹ V/m² that passed our other checks, our DFT code's and VASP's sizes differed by over a quarter at 17 of 48 sites of Ni and 12 of 44 of Ir, against 4% of all others."], "caution": "Some of these results are doubtful; see the notes after them.", "values": {"sites": {"Ca": {"Vzz_1e21_V_per_m2": -0.87, "asymmetry": 0.0, "isotope": "43Ca", "quadrupole_coupling_size_MHz": 0.862, "highest_NQR_line_MHz": 0.185}, "Ni": {"Vzz_1e21_V_per_m2": 0.88, "asymmetry": 0.0, "isotope": "61Ni", "quadrupole_coupling_size_MHz": 3.46, "highest_NQR_line_MHz": 1.73}, "Bi1": {"Vzz_1e21_V_per_m2": -80.0, "asymmetry": 0.0, "Vzz_axis": "along c", "isotope": "209Bi", "quadrupole_coupling_size_MHz": 817, "highest_NQR_line_MHz": 136}, "Bi2": {"Vzz_1e21_V_per_m2": 22.0, "asymmetry": 0.0, "Vzz_axis": "along c", "isotope": "209Bi", "quadrupole_coupling_size_MHz": 225, "highest_NQR_line_MHz": 37.4}}}, "structure": {"origin_choice": 2, "cell": {"a": 4.514, "c": 9.708}, "sites": [["Ca", "2c", 0.25, 0.25, 0.2369], ["Ni", "2a", 0.75, 0.25, 0], ["Bi", "2b", 0.75, 0.25, 0.5], ["Bi", "2c", 0.25, 0.25, 0.8635]], "relaxed_in": "r²SCAN+rVV10", "starting_structure": "a calculated one from the Alexandria database"}, "ground_state": {"method": "r²SCAN+rVV10", "program": "our DFT code", "energy_above_hull_meV_per_atom": 60, "magnetic_order": "none"}, "notes_on_the_results": {"notes": ["By Löwdin's projections, Bi1's p orbital along the axis of Vzz holds 1.42 electrons, and the two across it 1.00 each on average; Bi2's p orbital along the axis of Vzz holds 1.17 electrons, and the two across it 1.27 each on average. These counts move charge from anions to cations, so they compare only between sites with like neighbours, and to about 0.03 electron. In our tests such counts followed large changes of a gradient, but not always those of about 10%.", "At Ca and Ni, a coarser mesh of k-points may change the gradient by up to a quarter, or by 0.04 × 10²¹ V/m² where it is small."]}, "run_times": {"this_property": ["Our DFT code, r²SCAN+rVV10 single point with electric field gradients, 2 runs (8 atoms, 800 eV cutoff): 32 s (968 k-points) and 47 s (1,944 k-points) on 16 vCPUs (AMD EPYC).", "Our DFT code, r²SCAN+rVV10 single point (8 atoms, 432 k-points): 32 s on 4 vCPUs (AMD EPYC).", "Together these used 23 vCPU-minutes."]}}